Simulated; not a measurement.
{"formula": "Sr6TiO8", "space_group": "Fm-3m", "property": "point defect", "of": {"defect": "Sr vacancy"}, "method": {"name": "HSE06 supercell at one k-point, with the atoms held where r²SCAN left them after a search in PBEsol, and corrected for its size", "program": "VASP 6.6.1, with our DFT code for the band gap and the permittivities, and pydefect 0.10.1 for the correction", "known_error": "This sort of defect wasn't checked systematically, but donors' levels deeper than 0.1 eV were 0.3 eV from measured ones on average, and anion vacancies' 0.5 eV; it binds localised holes less deeply than our study in r²SCAN, by up to 2 eV in the widest gaps."}, "notes": ["At a charge of 0 or above, the vacancy's holes can bond the anions around it in many ways. So further starting structures brought those anions together, or moved one towards the empty site. The most promising new structures, if any, were also relaxed in r²SCAN, and count where it finds them clearly lower. A still lower one isn't ruled out.", "Only the nearest neighbours are listed, so longer bonds may be left out.", "In such a compound of Ti, HSE06's gap may be too wide as well as too narrow, and the levels' depths err with it.", "The remaining notes are on the crystal's structure and ground state.", "In a wide-gap oxide of Ti, V, Nb, Ta, Mo or W, the gap in r²SCAN is typically 0 to 15% below the measured edge of absorption, by our tests."], "caution": "Some of these results are doubtful; see the notes after them.", "values": {"host_band_gap_eV": 4.75, "stable_charges": null, "transition_levels": [{"charges": "+1/0", "above_valence_band_eV": null, "below_conduction_band_eV": null}, {"charges": "0/-2", "above_valence_band_eV": null, "below_conduction_band_eV": null}]}, "structure": {"cell": {"a": 10.024}, "sites": [["Sr", "24d", 0, 0.25, 0.25], ["Ti", "4a", 0, 0, 0], ["O", "8c", 0.25, 0.25, 0.25], ["O", "24e", 0.203, 0, 0]], "relaxed_in": "r²SCAN", "starting_structure": "a guess, made by putting other elements into a structure that a learned potential had relaxed, and scaling its cell"}, "ground_state": {"method": "r²SCAN", "program": "our DFT code", "energy_above_hull_meV_per_atom": 74, "magnetic_order": "none"}, "notes_on_the_results": {"notes": ["Charges from +2 to −2 were calculated, in a supercell of 60 atoms whose images lie 10.0 Å apart. There, at one mean-value k-point, away from Γ, VASP relaxed 30 defect structures with PBEsol, and then, with r²SCAN, the best at each charge that the defect held. A relaxation stops, often at its first step in the second functional, once it is predicted to gain under 4 meV more in the first or 8 meV in the second, and that gain is counted. One that runs out of steps may have up to 50 meV left. The size correction (after Kumagai and Oba) uses a static permittivity of 21.", "VASP then ran HSE06 on four of the defect's structures and on the perfect cell, with the atoms held. Those are the states that were stable in r²SCAN or might become so, and the hybrid hasn't tested any other charge. The valence-band top is the perfect cell's highest level, moved by r²SCAN's step from its k-point to the true top, and the gap of 4.7 eV is HSE06's by our DFT code.", "The study in r²SCAN has these doubts. The closed shell at a charge of 0 came out unstable beside a stable open one, from whose structure it wasn't started. So a lower form or spin of it may have been missed, and its energy and levels aren't settled. By this method a hole also traps itself in the perfect crystal, by 0.67 eV, so no more than the rest of its depth binds it to the defect. The hybrid ran only on its structures, so a level beside a charge of 0 isn't settled here either.", "As the Fermi level rises through the gap, the defect's charge seems to go from +1 to 0, then −2. (+1/0) isn't settled, and came out 0.69 eV above the valence-band top and 4.05 eV below the conduction-band bottom. (0/−2) isn't settled, and came out 1.05 eV above the valence-band top and 3.70 eV below the conduction-band bottom. It takes more than one electron at once, but there the charge −1 lies 0.02 eV higher, so near that a negative U isn't shown.", "Counting from the valence-band top, the study from r²SCAN's energies, in the same gap, has (+1/−1) unsettled at 0.72 eV; (−1/−2) at 1.35 eV. That study's energy at a charge of −1 isn't plain r²SCAN's, whose self-interaction tends to spread a carrier. The trapped hole's energy is taken from its orbital, as calculated in the same structure without that carrier. Not all of that study's levels are settled.", "At a charge of −2, its 6 nearest O (at first 2.51 to 2.55 Å away) move about 0.15 Å outwards. At a charge of 0, one O atom nearby moves 1.4 Å, and then has 1 O at 1.49 Å. At a charge of +1, with one unpaired electron and 73% of the atoms' spin on two O, one O atom nearby moves 1.6 Å, and then has 1 O at 1.41 Å.", "At a charge of +1, HSE06 leaves a force of 1.9 eV/Å, net of any in the perfect cell, on an atom, so that state might gain up to some tenths of an eV by relaxing. With self-interaction taken out, the study in r²SCAN traps a hole 1.35 eV from the valence-band top, at a charge of −1. Methods can differ by half an eV or more on such a carrier, even on one structure."]}, "run_times": {"this_property": ["Our DFT code, r²SCAN single point (15 atoms, 4×4×4 k-mesh): 6 s on 4 vCPUs (AMD EPYC).", "Our DFT code, HSE06 single point with band energies (15 atoms, 3×3×3 k-mesh, bands at 1 k-point): 20 s on 16 vCPUs (AMD EPYC).", "Our DFT code, r²SCAN single point with band energies (15 atoms, 4×4×4 k-mesh, bands at 4 k-points): 7 s on 4 vCPUs (AMD EPYC).", "Our DFT code, r²SCAN DFPT Γ-point phonons, permittivity and Born charges with their ground state (15 atoms, 4×4×4 k-mesh, further k-points of its own for the field's response): 46 s on 16 vCPUs (AMD EPYC).", "pydefect, finite-size charge corrections, 37 runs: 2 to 6 s each on 4 vCPUs (AMD EPYC), summing to 1.8 min.", "Its runs, timed or not, include those on the perfect crystal, and the semilocal search for the defect's structures."]}}